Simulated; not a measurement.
{"formula": "(NH3OH)Cl", "space_group": "P2_1/c", "property": "spin–orbit splittings at the band edges", "method": {"name": "r²SCAN with spin–orbit coupling", "program": "dft", "known_error": "In our tests on 11 semiconductors with no atom heavier than tellurium, r²SCAN's split-off energies were typically 5% under the measured ones (in Carrier and Wei, arXiv:cond-mat/0403409), while its gaps are usually too narrow, and its spin splittings have had only one test against measurement (Sakano et al., arXiv:1205.3005)."}, "notes": ["The bands, and so the gap, were made self-consistent with spin–orbit coupling, with no atom moved.", "The crystal has an inversion, which with time reversal keeps every level twofold, so no band's spins are split.", "Coordinates of k are in the reciprocal axes of the conventional cell.", "The remaining notes are on the crystal's structure and ground state.", "In a crystal of molecules, the gap in r²SCAN+rVV10 was typically 35 to 45% narrower than by G₀W₀ in our tests."], "values": {"r²SCAN_gap_without_the_coupling_eV": 6.15, "r²SCAN_gap_with_the_coupling_eV": 6.15, "valence_top_at": "zone-boundary point k = (0.5, 0, 0)", "conduction_bottom_at": "near k = (0, 0.25, 0)", "valence_spin_splitting_meV": 0, "valence_spin_splitting_coefficient_α_eV_Å": 0, "conduction_spin_splitting_meV": 0, "conduction_spin_splitting_coefficient_α_eV_Å": 0}, "structure": {"cell": {"a": 6.815, "b": 5.906, "c": 7.595, "beta": 121.03}, "sites": [["N", "4e", 0.2225, 0.1646, 0.2761], ["H", "4e", 0.0774, 0.1771, 0.131], ["H", "4e", 0.2127, 0.0256, 0.3546], ["H", "4e", 0.2605, 0.0168, 0.8226], ["H", "4e", 0.3701, 0.1526, 0.2689], ["Cl", "4e", 0.261, 0.6895, 0.1076], ["O", "4e", 0.2365, 0.1456, 0.894]], "relaxed_in": "r²SCAN+rVV10", "starting_structure": "a measured one from the Crystallography Open Database"}, "ground_state": {"method": "r²SCAN+rVV10", "program": "dft", "energy_above_hull_meV_per_atom": 230, "magnetic_order": "none"}, "notes_on_the_results": {"notes": ["Without the coupling, neither edge is a threefold level that lies clear of the other bands, so no split-off energy is given."]}, "run_times": {"this_property": ["r²SCAN single point (28 atoms, 36 k-points): 9 s on 4 vCPUs (Intel Xeon).", "r²SCAN single point (28 atoms, 150 k-points): 8 s on 16 vCPUs (Intel Xeon).", "r²SCAN single point with band energies, 2 runs (28 atoms, 36 k-points): 3 s (bands at 54 k-points) and 10 s (bands at 96 k-points) on 16 vCPUs.", "r²SCAN single point with band energies (28 atoms, 36 k-points, bands at 10 k-points): 11 s on 4 vCPUs (Intel Xeon).", "r²SCAN+SOC single point with band energies (28 atoms, 36 k-points, with a search for the band edges over many further k-points): 14 s on 16 vCPUs (Intel Xeon).", "Together these used 11 vCPU-minutes."]}}